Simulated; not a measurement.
{"what": "The least recoil energy that knocks HfBr off a surface, as in sputtering and in the ion step of plasma atomic layer etching", "surface": "a rearranged form of bare monoclinic HfO₂(001), then modified (O replaced by 2 Br: 3 in the cell, or 2.8 per nm²)", "kick": "It's given to the group HfBr, led by its Hf, with ligands that it shared with its neighbours, along the outward normal. All its atoms get the same velocity, whereas a real collision usually hits one. Of a recoil of the Hf alone, only 69% would be the motion of the group as a whole, so its threshold could be quite different.", "series": "Other records change the material, its ending, the modifier, its coverage, the kicked atoms or the angle.", "method": "Born–Oppenheimer molecular dynamics in plane-wave PAW DFT, with r²SCAN in VASP, a cutoff of 400 eV and no dipole correction. It has Γ alone, Gaussian smearing of 0.08 eV, whose free energy it follows, and the PAW files Br, Hf_pv and O.", "search": "The kicked atoms are given one common velocity, and the rest start still, at 0 K. Velocity Verlet moves them on VASP's forces, with no thermostat and a time step that keeps each move under about 0.1 Å. As bonds stretch, the electrons are solved again from spin-polarised starts, and a lower state is taken. A trial near the threshold then goes back to about where that state became the lower. The energy that it still gains is added to the outward motion of the kicked atoms and their ligands. A trial ends once the leading atom has turned back, or has come clear, with whatever it carries, by 2.5 Å more than the covalent radii's sum and at least 4 Å, or by 0.8 Å less once it's over the whole slab and pulled by under 0.2 eV/Å. One that does neither in 1.6 ps or 700 steps, or that nears the slab's next image, counts as not leaving. One that is clear counts as leaving if it has energy to spare. That is its kinetic energy along the normal, less the binding that remains and the numerical drift of the total energy, of which a hot molecule, or one with atoms that weren't kicked, is charged only its rise's share. The binding comes from the slab and the fragment calculated apart, each neutral and as it stands. Kicks are tried until one that takes it off and one that doesn't lie within 6%. That assumes that a stronger kick never does less, which can fail where the atom runs into others or can take them with it. Where that seemed likely, a weaker kick was tried too.", "limits": "This is one site and one direction, and counts only the first flight. What leaves is taken to be neutral, and the electrons stay in their lowest state that was found. Their total spin is free to change, which a real flight may be too quick for, and would then cost more. There are no vibrations, which would spread the threshold, and no spin–orbit coupling, which would lower it for a heavy open-shell atom. It isn't the ion energy at which sputtering begins, since an ion passes on only part of its energy, and that has to be turned outwards.", "check_against_measurements": "Three thresholds in r²SCAN were checked against electron-beam damage. A threshold's largest part is the energy to free an atom, which was checked by 24 elements' cohesive energies, without zero-point or spin–orbit terms. In r²SCAN those are a mean of 0.36 eV (6%) off, and the differences between elements 0.51 eV (25%), of which 94% have the right sign. The three thresholds meet the marks that were set beforehand, and those differences miss theirs, of 20%. Neither check has a surface of this sort, so it's unchecked.", "slab": "Hf₃₂Br₆O₆₁, over 106 Å². The slab was cut from the bulk crystal, with 4 trilayers, of which the lowest is held. Its back is bare and relaxed. All that, and any count in its name, describes the surface as it was first made. A further search with nothing added, on learned potentials and then in DFT, found a rearranged form, which is the start here. Its energy against the first, in eV a cell, is -0.35 in r²SCAN+rVV10, -0.07 in RPBE and -0.15 in rev-vdW-DF2. Back bonds broken: 2 Hf–O. New ones: 2 Hf–O. A real surface needn't have this form. The modified layer is the lowest, in r²SCAN+rVV10 in our DFT code, of those that learned potentials proposed after 6,020 trial structures. A plasma leaves a layer that is less ordered, and often thicker. Its lattice is r²SCAN+rVV10's, from our DFT code. Its free atoms were relaxed in r²SCAN in VASP, to a largest force of 0.03 eV/Å.", "threshold_in_r²SCAN": {"eV": 25.1, "between_eV": [24.43, 25.81], "found": "as the middle of those two kicks, to within 2.7%", "the_Hf_leaves_just_above_it_as": "HfBrO₂"}, "the_kicked_atoms": {"about": "In r²SCAN, before the kick. Bonds are judged by distance, up to 1.25 times the covalent radii's sum, but none is counted between a compound's cations, and only one for an H on a non-metal. Bader's charges scatter by about 0.1 e between like atoms.", "kicked_mass_Da": 258.4, "depth_of_the_Hf_under_the_highest_atom_Å": 3.88, "bonds_to_the_rest_Å": {"Hf–O": [1.96, 2.02, 2.05, 2.07, 2.9], "Hf–Br": [2.96], "Br–Hf": [2.73]}, "bonds_within_the_group_Å": {"Hf–Br": [2.71]}, "in_the_way": "Going straight, a kicked Hf would pass 2.56 Å from Br 97. They're 2.96 Å apart at rest, and their covalent radii sum to 2.95. So it probably has to squeeze past, and the threshold may not be a measure of its bonds alone.", "Bader_charges_e": {"the_kicked_Hf": 2.53, "the_whole_group": 1.9, "mean_of_the_atoms_that_hold_it": {"Br": -0.66, "Hf": 2.52, "O": -1.28}}, "the_slab's_gap_on_these_k_points_eV": 3.97}, "frozen_removal_energy": {"about": "The energy to take the kicked atoms far away with every atom frozen, theirs and the slab's, as single points on the r²SCAN structure. The slab and the free atoms are each neutral, and each the lowest that a few starting spins led to. The other methods start from r²SCAN's electronic states, and only rVV10 has long-range dispersion. Nothing relaxes, so it's more than a desorption energy.", "eV": {"r²SCAN": 20.47, "r²SCAN+rVV10": 21.01, "PBEsol": 20.34, "RPBE": 17.81, "HSE06": 20.33}, "the_methods": "agree that it costs energy", "spread_eV": 3.2, "spread_%_of_r²SCAN's": 15.6, "moments_in_r²SCAN_μB": {"free HfBr": 1, "the slab that is left": 3.0}}, "trials_in_r²SCAN": [{"kick_eV": 23.01, "outcome": "the Hf turned back", "after_fs": 424, "steps_calculated": 154, "highest_rise_of_the_group's_centre_Å": 6.01, "drift_of_the_total_energy_%_of_the_kick": 3.4}, {"kick_eV": 24.43, "outcome": "the Hf turned back", "after_fs": 417, "steps_calculated": 154, "highest_rise_of_the_group's_centre_Å": 6.21, "drift_of_the_total_energy_%_of_the_kick": 3.8}, {"kick_eV": 25.81, "outcome": "HfBrO₂ leaves", "after_fs": 290, "steps_calculated": 115, "highest_rise_of_the_group's_centre_Å": 7.25, "kinetic_energy_along_the_normal_eV": 3.98, "binding_that_remains_eV": 0.55, "spare_eV": 2.98, "gained_by_changes_of_spin_state_eV": 0.04, "drift_of_the_total_energy_%_of_the_kick": 2.5}, {"kick_eV": 28.96, "outcome": "HfBrO₂ leaves", "after_fs": 232, "steps_calculated": 102, "highest_rise_of_the_group's_centre_Å": 7.14, "kinetic_energy_along_the_normal_eV": 8.74, "binding_that_remains_eV": 0.98, "spare_eV": 7.34, "gained_by_changes_of_spin_state_eV": 0.01, "drift_of_the_total_energy_%_of_the_kick": 1.8}], "the_slowest_flight_that_left": {"about": "In r²SCAN, after the kick of 25.81 eV. The rise, the kinetic energy and the pull are along the normal, for the centre of mass of the kicked atoms with any ligands that hung on them, less any that have broken away. Their moment is that within the PAW spheres, which hold only part of it.", "columns": ["fs", "rise_Å", "kinetic_energy_eV", "the_cell's_potential_energy_eV", "pull_back_eV_per_Å", "moment_μB"], "rows": [[13.35, 0.57, 23.2, 2.35, 6.78, 0.0], [24.06, 1.01, 20.3, 4.55, 6.44, 0.0], [37.61, 1.51, 17.32, 6.51, 5.36, 0.0], [52.09, 2.01, 14.82, 8.07, 4.73, 0.0], [67.71, 2.51, 12.6, 9.21, 3.8, 0.0], [86.04, 3.06, 11.55, 10.38, 1.91, 0.0], [102.61, 3.53, 9.7, 11.92, 4.75, 0.0], [121.78, 4.02, 8.55, 13.19, -0.88, 0.0], [141.37, 4.51, 7.57, 14.83, 5.55, 0.0], [166.32, 5.05, 5.48, 15.34, 2.38, 0.0], [189.86, 5.51, 5.09, 15.73, -1.39, 0.0], [216.82, 6.02, 4.14, 16.42, 4.5, 0.0], [245.81, 6.51, 4.48, 16.03, -0.76, 0.01], [275.42, 7.01, 3.3, 17.07, -2.22, 0.02]], "hardest_pull_eV_per_Å": 6.86, "at_a_rise_of_Å": 0.66, "as_HfBrO₂_comes_clear": {"angle_from_the_normal_deg": 32, "kinetic_energy_of_its_sideways_motion_eV": 1.6, "kinetic_energy_of_its_rotation_and_vibration_eV": 1.06, "kinetic_energy_of_the_slab_eV": 2.47, "largest_move_of_an_atom_of_the_slab_Å": 1.02}}, "tests_of_the_method": {"The frozen removal energy in r²SCAN on a shifted 2×2 mesh": {"eV": 20.59, "difference_eV": 0.12, "difference_%": 0.6}, "The frozen removal energy in r²SCAN with harder or semicore PAW files at 600 eV": {"eV": 20.27, "difference_eV": -0.21, "difference_%": -1.0}}, "structure": {"about": "In Å, with atoms counted from 0.", "cell": [[10.179, 0.0, 0.0], [0.0, 10.368, 0.0], [0.0, 0.0, 26.6]], "symbols": ["O", "O", "O", "O", "O", "O", "O", "O", "Hf", "Hf", "Hf", "Hf", "Hf", "Hf", "Hf", "Hf", "O", "O", "O", "O", "O", "O", "O", "O", "O", "O", "O", "O", "O", "O", "O", "O", "Hf", "Hf", "Hf", "Hf", "Hf", "Hf", "Hf", "Hf", "O", "O", "O", "O", "O", "O", "O", "O", "O", "O", "O", "O", "O", "O", "O", "O", "Hf", "Hf", "Hf", "Hf", "Hf", "Hf", "Hf", "Hf", "O", "O", "O", "O", "O", "O", "O", "O", "O", "O", "O", "O", "O", "O", "O", "O", "Hf", "Hf", "Hf", "Hf", "Hf", "Hf", "Hf", "Hf", "O", "O", "O", "O", "O", "Br", "Br", "Br", "Br", "Br", "Br"], "positions": [[4.043, 3.686, 2.0], [4.043, 8.87, 2.0], [9.132, 3.686, 2.0], [9.132, 8.87, 2.0], [1.29, 1.035, 2.263], [1.29, 6.219, 2.263], [6.38, 1.035, 2.263], [6.38, 6.219, 2.263], [2.806, 4.949, 2.895], [2.806, 10.134, 2.895], [7.896, 4.949, 2.895], [7.896, 10.134, 2.895], [0.106, 2.399, 3.099], [0.106, 7.583, 3.099], [5.196, 2.399, 3.099], [5.196, 7.583, 3.099], [1.55, 3.67, 3.667], [1.55, 8.854, 3.667], [6.64, 3.67, 3.667], [6.64, 8.854, 3.667], [3.633, 1.3, 3.998], [3.633, 6.484, 3.998], [8.723, 1.3, 3.998], [8.723, 6.484, 3.998], [3.922, 3.971, 4.576], [3.926, 9.167, 4.573], [9.011, 3.979, 4.549], [9.01, 9.17, 4.592], [0.851, 1.623, 5.015], [0.849, 6.813, 5.011], [5.947, 1.614, 5.003], [5.956, 6.789, 4.993], [2.473, 2.812, 5.455], [2.47, 7.996, 5.441], [7.565, 2.814, 5.446], [7.57, 7.991, 5.459], [4.754, 0.226, 5.819], [4.757, 5.406, 5.817], [9.842, 0.233, 5.846], [9.823, 5.398, 5.804], [1.257, 4.21, 6.24], [1.273, 9.409, 6.248], [6.312, 4.143, 6.296], [6.349, 9.393, 6.245], [3.181, 1.293, 6.751], [3.168, 6.475, 6.702], [8.247, 1.297, 6.759], [8.263, 6.449, 6.703], [3.569, 3.811, 7.15], [3.61, 9.018, 7.132], [8.707, 3.829, 7.077], [8.704, 8.967, 7.177], [0.414, 0.94, 7.714], [0.397, 6.103, 7.708], [5.531, 0.976, 7.713], [5.507, 6.156, 7.639], [2.04, 4.953, 8.04], [2.065, 10.159, 8.047], [7.2, 4.973, 8.063], [7.18, 10.101, 8.074], [4.329, 2.394, 8.48], [4.328, 7.561, 8.408], [9.255, 2.383, 8.501], [9.399, 7.5, 8.54], [0.789, 3.532, 8.848], [0.936, 8.668, 8.827], [5.703, 3.822, 8.969], [6.005, 8.652, 8.82], [2.818, 1.271, 9.443], [2.787, 6.49, 9.303], [7.913, 1.079, 9.429], [7.741, 6.549, 9.272], [3.082, 3.965, 9.766], [3.295, 9.149, 9.748], [8.091, 3.763, 9.565], [8.371, 9.002, 9.782], [5.197, 1.744, 10.349], [5.069, 6.85, 10.397], [-0.04, 1.618, 10.346], [0.034, 6.897, 10.521], [1.577, 2.698, 10.532], [1.677, 8.126, 10.689], [6.494, 3.231, 10.765], [6.799, 7.878, 10.628], [4.216, 0.102, 11.007], [3.765, 5.47, 10.958], [9.036, 0.09, 11.018], [10.435, 5.726, 12.174], [0.762, 3.957, 11.782], [5.126, 4.283, 11.684], [5.861, 9.551, 11.215], [2.184, 6.352, 11.866], [10.762, -0.771, 11.341], [8.215, 8.7, 12.929], [3.292, -1.488, 12.93], [2.989, 1.889, 12.686], [10.548, 6.141, 14.643], [7.717, 5.479, 12.249], [7.775, 1.825, 12.702]], "held_atoms": [0, 1, 2, 3, 4, 5, 6, 7, 8, 9, 10, 11, 12, 13, 14, 15, 16, 17, 18, 19, 20, 21, 22, 23], "kicked_atoms": [82, 98], "direction_of_the_kick": [0, 0, 1], "moves_of_over_0.2_Å_by_the_end_of_the_trial_at_25.81_eV": {"Hf 37": [0.13, -0.06, 0.17], "O 52": [0.23, 0.06, -0.06], "O 55": [0.02, -0.16, 0.22], "Hf 58": [0.21, -0.15, 0.28], "Hf 60": [0.25, 0.06, 0.02], "Hf 62": [0.29, 0.08, 0.07], "O 64": [0.48, 0.01, 0.27], "O 66": [0.4, -0.43, -0.06], "O 67": [0.08, -0.2, 0.01], "O 68": [0.38, 0.04, 0.27], "O 70": [0.42, -0.07, -0.03], "O 71": [-0.01, 0.07, 0.26], "O 72": [0.59, 0.06, 0.83], "O 73": [-0.02, -0.21, -0.01], "O 74": [0.63, 0.22, -0.04], "O 76": [0.01, -0.44, 6.79], "O 77": [0.07, -0.04, 0.78], "O 78": [0.41, -0.05, 0.17], "O 79": [0.07, -0.15, 0.15], "Hf 80": [0.33, 0.11, 0.33], "Hf 81": [0.05, -0.26, 0.1], "Hf 82": [-1.46, -0.12, 7.15], "Hf 84": [-0.3, -0.28, 0.11], "Hf 85": [0.25, -0.04, 0.92], "Hf 86": [0.36, -0.03, 0.01], "O 88": [0.21, -0.02, 0.33], "O 89": [-0.48, -0.15, 4.87], "O 90": [-0.1, 0.3, -0.47], "O 92": [0.3, -0.07, 0.18], "Br 93": [-0.35, 0.45, 0.02], "Br 94": [0.42, -0.15, 0.13], "Br 95": [0.42, -0.08, 0.19], "Br 96": [0.48, 0.38, -0.15], "Br 97": [0.07, -0.29, 0.37], "Br 98": [-2.91, 2.54, 7.47]}}, "run_times": ["r²SCAN relaxation in VASP (99 atoms): 1,145 s on 16 vCPUs (AMD EPYC).", "single point in VASP (r²SCAN), 8 runs (95 to 99 atoms): 289 to 3,312 s each on 16 vCPUs (AMD EPYC, Intel Xeon).", "single points of a free atom or molecule in VASP, in several spin states (r²SCAN), 4 runs (2 to 4 atoms): 123 to 476 s each on 16 vCPUs (AMD EPYC, Intel Xeon).", "a leg of a r²SCAN trajectory in VASP, 19 runs (99 atoms): 4,255 to 5,424 s each on 16 vCPUs (AMD EPYC, Intel Xeon).", "single points in VASP (r²SCAN, r²SCAN+rVV10, PBEsol, RPBE), 2 runs (97 to 99 atoms): 288 to 1,396 s each on 16 vCPUs (AMD EPYC, Intel Xeon).", "single points of a free atom or molecule in VASP, in several spin states (r²SCAN, r²SCAN+rVV10, PBEsol, RPBE) (2 atoms): 219 s on 16 vCPUs (AMD EPYC).", "r²SCAN single point in VASP, with Bader's charges by critic2 (99 atoms): 303 s on 16 vCPUs (AMD EPYC).", "single points in VASP (r²SCAN, HSE06), 2 runs (97 to 99 atoms): 1,610 to 5,617 s each on 16 vCPUs (AMD EPYC).", "single points of a free atom or molecule in VASP, in several spin states (r²SCAN, HSE06) (2 atoms): 180 s on 16 vCPUs (AMD EPYC)."]}